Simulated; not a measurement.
{"formula": "Zr3As2P", "space_group": "P-3m1", "property": "plasma frequency and Fermi velocity", "method": {"name": "r²SCAN", "program": "The DFT code and BoltzTraP2 26.3.1", "known_error": "In our tests on 28 metals, its plasma frequencies missed the measured ones by 13% in the median and were mostly too high, most of all in the magnets Fe and FeSn, at 1.7 and 2.6 times the measured."}, "notes": ["BoltzTraP2 interpolated the bands from 3923 irreducible k-points. The sums over the Fermi surface are at 300 K, without spin–orbit coupling. The plasma frequency is Drude's, unscreened. All electrons are taken to have one mean free path λ, which isn't calculated. Correlations that make electrons heavier are left out."], "values": {"plasma_frequency_eV": 4.88, "rms_fermi_velocity_1e5_m_per_s": 6.01, "resistivity_times_mean_free_path_1e-16_ohm_m2": 13.2, "lowest_plasma_frequency_eV": 4.49, "highest_plasma_frequency_eV": 5.07, "resistivity_times_mean_free_path_along_best_axis_1e-16_ohm_m2": 12.4, "resistivity_times_mean_free_path_along_worst_axis_1e-16_ohm_m2": 15.1}, "structure": {"cell": {"a": 3.816, "c": 9.383}, "sites": [["Zr", "1a", 0, 0, 0], ["Zr", "2d", "1/3", "2/3", 0.3481], ["As", "2d", "1/3", "2/3", 0.8296], ["P", "1b", 0, 0, 0.5]], "relaxed_in": "r²SCAN", "starting_structure": "a calculated one from the Open Quantum Materials Database"}, "ground_state": {"method": "r²SCAN", "program": "dft", "energy_above_hull_meV_per_atom": 88, "magnetic_order": "none"}, "notes_on_the_results": {"notes": ["The plasma frequency is 5.07 eV in the ab plane and 4.49 along c, with a root mean square of 4.88. On their own k-mesh, these sums have 0.50 states per eV and atom at the Fermi level.", "The resistivity times λ is 12.4 × 10⁻¹⁶ Ω m² in the ab plane and 15.1 along c, with a harmonic mean of 13.2."]}, "run_times": {"this_property": ["r²SCAN single point with band energies, 2 runs (6 atoms, 450 k-points): 20 s (bands at 69 k-points) and 21 s (bands at 204 k-points) on 4 vCPUs (Intel Xeon).", "r²SCAN single point with band energies, 8 runs (6 atoms, 450 k-points): from 9 s (bands at 320 k-points) to 49 s (bands at 1,962 k-points) on 16 vCPUs (Intel Xeon), summing to 2.8 min.", "BoltzTraP2, band interpolation and Boltzmann transport, 4 runs (6 atoms): from 6 s (5 bands, 69 irreducible k-points) to 16 s (6 bands, 1,429 irreducible k-points) on 4 vCPUs (Intel Xeon), summing to 37 s.", "BoltzTraP2, band interpolation and Boltzmann transport (6 atoms, 6 bands, 3,923 irreducible k-points): 60 s on 32 vCPUs (Intel Xeon).", "Together these used 81 vCPU-minutes."]}}